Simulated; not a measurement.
{"formula": "Ca2MnTa2O8", "space_group": "C2/c", "property": "surface energy and band edges", "of": {"face": "(1 1 0)", "termination": "CaO, with O at 0.76 Å beneath it as cut"}, "method": {"name": "r²SCAN+U (U = 1.7 eV on Mn) on a slab, with HSE06 for the band edges that are marked so", "program": "dft", "known_error": "Magnets with a gap are untested, and on ten faces of other crystals ionisation energies were on average 0.8 eV too low in r²SCAN and 0.4 eV off in HSE06, and up to 1.7 and 1.1 too low. No slab in those tests had a U."}, "notes": ["The slab was started in the crystal's magnetic order, and no other was tried at the face.", "The band edges are the crystal's own, and leave out the face's states in the gap.", "The moments are sizes, for each element's outermost atoms, however deep those lie. Each is within a sphere whose radius is about 0.4 of its atom's shortest bond, so a change in that bond at the face changes the value by that alone.", "The cut isn't flat, but goes round some atoms.", "The cut breaks 18.4 Ca–O (2.21 to 2.88 Å) and 7.3 Mn–O (2.35 Å) bonds per nm², for the two new faces together.", "With a U, the d or f electrons at a face may have several states, and no other was sought.", "The slab is bare and stoichiometric. A learned potential (PET-OMat) chose its cut and starting positions, from which r²SCAN+U relaxed it, with its middle held. A reconstruction may have been missed.", "The values leave out spin–orbit coupling.", "The remaining notes are on the crystal's structure and ground state.", "In our tests on oxides of divalent Mn or Ni, the gap in r²SCAN with a U was mostly too narrow, by up to 1.8 eV.", "r²SCAN+U can choose the wrong magnetic order, or give one to a crystal that really has none."], "caution": "Some of these results are doubtful; see the notes after them.", "values": {"surface_energy_J_per_m2": 0.92, "ionisation_energy_eV": 3.9, "electron_affinity_eV": 0.46, "ionisation_energy_hse06_eV": 4.49, "electron_affinity_hse06_eV": 0.07, "gap_at_face_eV": 2.94, "filled_surface_states_above_valence_top_eV": 0.12, "empty_surface_states_below_conduction_bottom_eV": 0.38, "tensile_surface_stress_averaged_over_directions_N_per_m": 0.8, "outer_atoms_move_out_from_slab_middle_A": {"O": 0.17, "Ca": 0.03}, "moment_within_spheres_of_topmost_atoms_μB": {"Mn": 3.96}, "their_moment_within_spheres_in_the_crystal_μB": {"Mn": 4.23}}, "structure": {"cell": {"a": 18.979, "b": 6.353, "c": 5.442, "beta": 91.67}, "sites": [["Ca", "8f", 0.2093, 0.1742, 0.2446], ["Mn", "4e", 0, 0.1422, 0.25], ["Ta", "8f", 0.1136, 0.3528, 0.7529], ["O", "8f", 0.0586, 0.1519, 0.5898], ["O", "8f", 0.0717, 0.3785, 0.0847], ["O", "8f", 0.1829, 0.438, 0.4954], ["O", "8f", 0.1856, 0.155, 0.8429]], "relaxed_in": "r²SCAN+U (U = 1.7 eV on Mn)", "starting_structure": "a calculated one from the Materials Project", "slab": {"atoms": 104, "thickness_A": 24.1, "surface_cell": {"a": 5.44, "b": 10.01, "gamma": 88.4}}}, "ground_state": {"method": "r²SCAN+U", "program": "dft", "energy_above_hull_meV_per_atom": 78, "magnetic_order": "antiferromagnetic"}, "notes_on_the_results": {"notes": ["The lowest of the face's empty states lies only 0.84 eV under the vacuum level, and so may reach well outside the face."]}, "run_times": {"this_property": ["The learned potential PET-OMat, first guess at the structure, which DFT may not use (52 atoms): 11 s on 4 vCPUs (AMD EPYC).", "The learned potential PET-OMat, screening and relaxations of candidate slabs, 5 runs: from 9 s (at most 96 atoms) to 31 min (at most 200 atoms, 12 faces) on 16 vCPUs, summing to 43 min.", "r²SCAN+U relaxation in a fixed cell, 8 runs (spin-polarised, cell with vacuum): from 44 s (52 atoms, 6 k-points, 6 steps) to 6.4 min (104 atoms, 6 k-points, 8 steps) on 16 vCPUs, summing to 24 min.", "r²SCAN+U single point, 15 runs (spin-polarised): from 13 s (52 atoms, 16 k-points) to 2.8 min (156 atoms, 8 k-points, cell with vacuum) on 16 vCPUs, summing to 18 min.", "r²SCAN+U single point with band energies, 5 runs (spin-polarised): from 37 s (52 atoms, 12 k-points, bands at 1 k-point) to 8.8 min (104 atoms, 8 k-points, bands at 22 k-points, cell with vacuum) on 16 vCPUs, summing to 24 min.", "HSE06 single point with band energies (52 atoms, 12 k-points, bands at 3 k-points, spin-polarised): 2.2 min on 32 vCPUs (Intel Xeon).", "HSE06 single point, 4 runs (spin-polarised, cell with vacuum): from 2.3 min (52 atoms, 6 k-points) to 4.3 min (104 atoms, 3 k-points) on 16 vCPUs (AMD EPYC), summing to 12 min.", "Together these used 34 vCPU-hours.", "These runs were for 4 cuts of its faces together."]}}